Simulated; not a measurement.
{"formula": "Sr3CoRuO6", "space_group": "C2/c", "property": "electric field gradients and quadrupole couplings", "method": {"name": "r²SCAN+U (U = 2.3 eV on Co)", "program": "dft", "known_error": "In our tests on 74 crystals, none a known magnet or with a U, 83 quadrupole couplings lay typically 10% from the measured ones, but small ones can be far off, and in four salts with nearly degenerate d orbitals Fe's Mössbauer splittings were mostly 1.6 to 3 times too large."}, "notes": ["The gradients are for atoms at rest. Vzz is the tensor's principal value of largest size. A coupling is the size of eQVzz/h, for the isotope's tabulated quadrupole moment Q (Stone, IAEA, INDC(NDS)-0833, 2021). A site's number counts its element's sites in the structure's order.", "The remaining notes are on the crystal's structure and ground state.", "r²SCAN+U can choose the wrong magnetic order, or give one to a crystal that really has none."], "caution": "Some of these results are doubtful; see the notes after them.", "structure": {"cell": {"a": 9.112, "b": 9.638, "c": 6.797, "beta": 92.64}, "sites": [["Sr", "4e", 0, 0.1148, 0.25], ["Sr", "8f", 0.1832, 0.4323, 0.3898], ["Co", "4e", 0, 0.7638, 0.25], ["Ru", "4c", 0.25, 0.25, 0], ["O", "8f", 0.0696, 0.3484, 0.0548], ["O", "8f", 0.1223, 0.0869, 0.9082], ["O", "8f", 0.2144, 0.3141, 0.7143]], "relaxed_in": "r²SCAN+U (U = 2.3 eV on Co)", "starting_structure": "a calculated one from the Materials Project"}, "values": {"sites": {"Sr1": {"Vzz_1e21_V_per_m2": 4.31, "asymmetry": 0.31, "isotope": "87Sr", "quadrupole_coupling_size_MHz": 31.8, "highest_NQR_line_MHz": 5.25}, "Sr2": {"Vzz_1e21_V_per_m2": 4.18, "asymmetry": 0.65, "isotope": "87Sr", "quadrupole_coupling_size_MHz": 30.8, "highest_NQR_line_MHz": 4.96}, "Co": {"Vzz_1e21_V_per_m2": -5.59, "asymmetry": 0.78, "Vzz_axis": "at 44° to its shortest bond (to O)", "isotope": "59Co", "quadrupole_coupling_size_MHz": 56.8, "highest_NQR_line_MHz": 11.4}, "Ru": {"Vzz_1e21_V_per_m2": 11.9, "asymmetry": 0.18, "isotope": "101Ru", "quadrupole_coupling_size_MHz": 133, "highest_NQR_line_MHz": 39.5}, "O1": {"Vzz_1e21_V_per_m2": 3.62, "asymmetry": 0.45, "isotope": "17O", "quadrupole_coupling_size_MHz": 2.24, "highest_NQR_line_MHz": 0.647}, "O2": {"Vzz_1e21_V_per_m2": 4.58, "asymmetry": 0.99, "isotope": "17O", "quadrupole_coupling_size_MHz": 2.84, "highest_NQR_line_MHz": 0.752}, "O3": {"Vzz_1e21_V_per_m2": -5.0, "asymmetry": 0.94, "isotope": "17O", "quadrupole_coupling_size_MHz": 3.1, "highest_NQR_line_MHz": 0.827}}}, "ground_state": {"method": "r²SCAN+U", "program": "dft", "energy_above_hull_meV_per_atom": 0, "magnetic_order": "antiferromagnetic"}, "notes_on_the_results": {"notes": ["By Löwdin's projections, Co's d orbitals hold 7.24 electrons, and dxy + dx²−y² − (dxz + dyz)/2 − dz² is −0.09, with z along the axis of Vzz. These counts move charge from anions to cations, so they compare only between sites with like neighbours, and to about 0.03 electron. A positive imbalance makes Vzz more positive, but uneven p orbitals, which aren't counted, often outweigh it.", "The gradients are those of the magnetic state, whose order, uneven filling of the orbitals or slight distortion can give a site a gradient or an asymmetry that the structure's symmetry forbids. Where it makes a site's atoms differ, the largest is given. Vzz runs from −4.57 to +4.58 at O2. An NQR line leaves out the hyperfine field of that order, which would split it.", "Where the asymmetry is near 1, Vzz's sign and axis say little.", "The remaining notes are on the crystal's structure and ground state.", "The crystal's relaxation began in space group P-1 with 22 atoms in the primitive cell, and ended within 0.03 Å of the higher symmetry of space group C2/c.", "The electrons with a U may settle in several states, and this is the lowest that a search found in this cell.", "The crystal has moments on Ru, which has no U, and in our tests on such compounds the gap in r²SCAN+U was typically a third of HSE06's.", "The ground state leaves out spin–orbit coupling, which is strong on Ru, and can change or remove the moments, and with them the order and any gap."]}, "run_times": {"this_property": ["r²SCAN+U single point with electric field gradients (44 atoms, 64 k-points, spin-polarised): 1.9 min on 16 vCPUs (AMD EPYC).", "r²SCAN+U single point (44 atoms, 64 k-points, spin-polarised): 2.2 min on 16 vCPUs (AMD EPYC).", "Together these used 66 vCPU-minutes."]}}